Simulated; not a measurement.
{"formula": "Li4Ga", "space_group": "R-3m", "property": "plasma frequency and Fermi velocity", "method": {"name": "r²SCAN", "program": "The DFT code and BoltzTraP2 26.3.1", "known_error": "In our tests on 28 metals, its plasma frequencies missed the measured ones by 13% in the median and were mostly too high, most of all in the magnets Fe and FeSn, at 1.7 and 2.6 times the measured."}, "notes": ["BoltzTraP2 interpolated the bands from 1791 irreducible k-points. The sums over the Fermi surface are at 300 K, without spin–orbit coupling. The plasma frequency is Drude's, unscreened. All electrons are taken to have one mean free path λ, which isn't calculated. Correlations that make electrons heavier are left out."], "structure": {"cell": {"a": 4.54, "c": 13.841}, "sites": [["Li", "6c", 0, 0, 0.2005], ["Li", "6c", 0, 0, 0.391], ["Ga", "3a", 0, 0, 0]], "relaxed_in": "r²SCAN", "starting_structure": "a calculated one from the Alexandria database"}, "values": {"plasma_frequency_eV": 4.87, "rms_fermi_velocity_1e5_m_per_s": 6.8, "resistivity_times_mean_free_path_1e-16_ohm_m2": 15.4, "lowest_plasma_frequency_eV": 3.21, "highest_plasma_frequency_eV": 5.51, "resistivity_times_mean_free_path_along_best_axis_1e-16_ohm_m2": 12.6, "resistivity_times_mean_free_path_along_worst_axis_1e-16_ohm_m2": 27.5}, "ground_state": {"method": "r²SCAN", "program": "dft", "energy_above_hull_meV_per_atom": 4, "magnetic_order": "none"}, "notes_on_the_results": {"notes": ["The plasma frequency is 5.51 eV in the ab plane and 3.21 along c, with a root mean square of 4.87. On their own k-mesh, these sums have 0.32 states per eV and atom at the Fermi level.", "The resistivity times λ is 12.6 × 10⁻¹⁶ Ω m² in the ab plane and 27.5 along c, with a harmonic mean of 15.4.", "The remaining notes are on the crystal's structure and ground state.", "The crystal's relaxation began in space group C2/m with 5 atoms in the primitive cell, and ended within 0.03 Å of the higher symmetry of space group R-3m."]}, "run_times": {"this_property": ["r²SCAN single point with band energies, 3 runs (5 atoms, 567 k-points): from 6 s to 17 s (both of those: bands at 320 k-points) on 4 vCPUs, summing to 35 s.", "r²SCAN single point with band energies, 2 runs (5 atoms, 567 k-points): 4 s (bands at 1,791 k-points) and 6 s (bands at 690 k-points) on 16 vCPUs.", "BoltzTraP2, band interpolation and Boltzmann transport, 3 runs (5 atoms, 4 bands): from 8 s (251 irreducible k-points) to 17 s (1,791 irreducible k-points) on 4 vCPUs (AMD EPYC), summing to 33 s.", "Together these used 7.2 vCPU-minutes."]}}